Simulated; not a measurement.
{"formula": "SrCaNi4Ge2", "space_group": "P-6m2", "property": "relaxed structure and formation energy", "method": {"name": "r²SCAN", "program": "dft", "known_error": "On alloys and other crystals with few anions or none in our tests, it missed measured formation enthalpies by 0.05 eV per atom and volumes by 1.5% on average. Its competing phases and elements may have used any of our builds. Put on one zero, their energies agreed within 0.13 meV per atom in nine of ten, but about one magnetic run in fifty ended in another state."}, "notes": ["A learned potential took the relaxation's first steps, and DFT finished it. No distortion of lower symmetry was looked for, except any that an order of spins or orbitals brings, so the crystal may be unstable against one.", "The hull is built from a list of measured and predicted phases of these elements, in the same method. Most of those were relaxed by a learned potential and then loosely by DFT, which in a few left the potential's cell as it was.", "In our tests the cohesive energies of 22 transition metals missed by 0.4 eV per atom on average, and a compound carries its elements' errors in proportion.", "The states at the Fermi level are averaged over about 0.1 eV.", "A label such as Ni1 counts that element's sites, in the structure's order.", "Our list of phases has no other structure of this formula, so none was compared."], "values": {"formation_energy_eV_per_atom": -0.43, "energy_above_hull_meV_per_atom": 4, "cohesive_energy_eV_per_atom": 4.21, "band_gap_eV": 0.0, "states_at_fermi_level_per_eV_per_atom": 0.55, "unenhanced_sommerfeld_coefficient_mJ_per_K2_per_mol_of_atoms": 1.31, "density_g_per_cm3": 5.78, "volume_Å3_per_atom": 18.22, "magnetic_order": "none", "dimensions_of_bonding": 3, "is_polar": false, "nearest_neighbours_Å": {"Ni–Ge": 2.38, "Ca–Ni": 2.8, "Sr–Ni": 2.98}, "neighbours": {"Sr": "8 Ni (2 at 2.98 and 6 at 3.27 Å) and 6 Ge at 3.52 Å", "Ca": "8 Ni (2 at 2.80 and 6 at 3.15 Å, the nearest two 180° apart) and 6 Ge at 3.39 Å", "Ni1": "3 Ge at 2.38 Å, 3 Ni at 2.46 Å, 1 Sr at 2.98 Å and 3 Ca at 3.15 Å", "Ni2": "3 Ge at 2.38 Å, 3 Ni at 2.46 Å, 1 Ca at 2.80 Å and 3 Sr at 3.27 Å", "Ge": "6 Ni at 2.38 Å, 3 Ca at 3.39 Å and 3 Sr at 3.52 Å [distorted icosahedron]"}, "lowest_mixture_of_other_formulas": [{"formula": "CaNi4Ge", "space_group": "Cmmm", "share_of_atoms": 0.45, "formation_energy_eV_per_atom": -0.305, "structure_is_by_analogy": true}, {"formula": "SrNiGe", "space_group": "P2_13", "share_of_atoms": 0.375, "formation_energy_eV_per_atom": -0.554, "structure_is_by_analogy": true}, {"formula": "Ca2Ni3Ge2", "space_group": "Pmma", "share_of_atoms": 0.175, "formation_energy_eV_per_atom": -0.512, "structure_is_from": "the Materials Project"}], "energy_above_that_mixture_meV_per_atom": 4}, "structure": {"cell": {"a": 4.075, "c": 10.134}, "sites": [["Sr", "1a", 0, 0, 0], ["Ca", "1d", "1/3", "2/3", 0.5], ["Ni", "2g", 0, 0, 0.2938], ["Ni", "2h", "1/3", "2/3", 0.224], ["Ge", "2i", "2/3", "1/3", 0.259]], "relaxed_in": "r²SCAN", "before_relaxation": {"source": "a calculated one from the Open Quantum Materials Database", "space_group": "P-6m2", "cell": {"a": 4.128, "c": 10.192}, "sites": [["Sr", "1a", 0, 0, 0], ["Ca", "1d", "1/3", "2/3", 0.5], ["Ni", "2g", 0, 0, 0.2963], ["Ni", "2h", "1/3", "2/3", 0.2216], ["Ge", "2i", "2/3", "1/3", 0.2572]]}}, "notes_on_the_results": {"notes": ["The formation energy is relative to fcc Sr (ferromagnetic in r²SCAN, unlike the real metal; the moments lower that metal by about 8 meV per Sr atom), fcc Ca, ferromagnetic fcc Ni and diamond Ge.", "The SrNiGe in the mixture lies 3 meV per atom below a measured form, which is in space group Pnma (COD 4335169).", "No lower state came from starting with parallel or opposed spins. The first, coarse run had moments, which died in the relaxation."]}, "run_times": {"relaxation_and_ground_state": ["The learned potential PET-OMat, first guess at the structure, which DFT may not use (8 atoms): 14 s on 4 vCPUs (AMD EPYC).", "r²SCAN single point, 11 runs: from 11 s (8 atoms, 324 k-points, light settings) to 30 s (16 atoms, 162 k-points, spin-polarised, light settings) on 4 vCPUs (AMD EPYC), summing to 3.7 min.", "r²SCAN single point (16 atoms, 200 k-points, spin-polarised, light settings): 19 s on 16 vCPUs (AMD EPYC).", "r²SCAN relaxation, 3 runs (8 atoms, 4 steps): from 11 s (720 k-points) to 18 s (324 k-points, spin-polarised) on 16 vCPUs (AMD EPYC), summing to 43 s.", "r²SCAN single point with band energies (8 atoms, 400 k-points, bands at 138 k-points): 39 s on 4 vCPUs (AMD EPYC).", "Together these used 35 vCPU-minutes."]}}